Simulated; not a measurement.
{"formula": "Rb3Ba2NpTe6", "space_group": "C2/m", "property": "magnetic ordering temperature, exchange couplings and magnons", "method": {"name": "r²SCAN+rVV10 fit to collinear orders' energies, with a classical Monte Carlo", "program": "The DFT code and UppASD 6.0.2", "known_error": "Our tests had too few crystals with such spins to give its error."}, "notes": ["The couplings are from the energies of collinear orders, with the relaxed crystal held. 10 runs were made, in cells of up to 24 atoms. The k-meshes have 18 to 24 points.", "The Curie–Weiss temperature is much rougher than an ordering temperature, and can have the wrong sign where couplings compete.", "With the same couplings, quantum spins S would have mean-field and Curie–Weiss temperatures (S + 1)/S times as large as these classical ones.", "The remaining notes are on the crystal's structure and ground state.", "A partly filled 5f shell has several states in r²SCAN, and a calculation can end in one that is up to 0.1 eV per atom above the lowest, with another gap and another ranking of the magnetic orders.", "The ground state's moments on neptunium are the spins alone, without the orbital moments that spin–orbit coupling brings. The real moments on neptunium, and their order, may be quite different, or they may vanish.", "r²SCAN+rVV10 can choose the wrong magnetic order, or give one to a crystal that really has none."], "caution": "Some of these results are doubtful; see the notes after them.", "values": {"neel_temperature_K": null}, "structure": {"cell": {"a": 8.364, "b": 14.437, "c": 8.896, "beta": 108.31}, "sites": [["Rb", "2a", 0, 0, 0], ["Rb", "4g", 0, 0.323, 0], ["Ba", "4h", 0, 0.1652, 0.5], ["Np", "2d", 0, 0.5, 0.5], ["Te", "4i", 0.281, 0, 0.7165], ["Te", "8j", 0.2185, 0.3516, 0.7132]], "relaxed_in": "r²SCAN+rVV10", "starting_structure": "a calculated one from the Alexandria database"}, "ground_state": {"method": "r²SCAN+rVV10", "program": "dft", "energy_above_hull_meV_per_atom": 77, "magnetic_order": "antiferromagnetic"}, "notes_on_the_results": {"notes": ["Because of the f moments of Np, none of the figures below is given as a value.", "They are fitted to E = −Σ J e·e over pairs of unit vectors, so a positive J favours parallel spins. There are 3 couplings, out to 8.9 Å, which take in those of longer bonds. Of the couplings, 1 is too small to tell from none, and taken as none. The fit misses the energies by 0.18 meV per spin, where those energies span 39 meV per spin. The spins are Np 2.0 μB, as their shares of the net moment when all are parallel. Spin–orbit coupling is left out, and the functional describes the f moments of Np badly, so what follows may be far from the truth.", "The chief couplings in meV, each with the first atom's number of such neighbours and how their spins lie: Np–Np −5.1 (4 at 8.34 Å, opposed), +14.4 (2 at 8.36 Å, parallel).", "All of one atom's couplings add up to: Np +49.1 meV. In such a sum each counts as positive where it favours this order. In the model, parallel spins lie 20 meV per spin above this order, with the structure held.", "In the model this order is stable against every small turn, so no spiral, canting or other order lies lower.", "In a classical Monte Carlo (UppASD) it orders at 84 K, against 190 K in mean field. In one direction its order has next to no stiffness, since its layers or chains are hardly coupled or since couplings cancel, and a lone layer or chain of such spins never quite orders. So the Monte Carlo's figure is only an estimate: the temperature at which the order spreads across the finite sample that was simulated, or across one of its layers. Whether and where the real crystal orders would depend on its anisotropy and on quantum fluctuations, which are left out. The Curie–Weiss temperature is +32 K for these classical spins.", "Magnons, by UppASD's linear spin-wave theory without anisotropy: their band is 78 meV wide, and long waves travel at 33 km/s in the fastest direction. The long waves' speed in the slowest direction couldn't be settled. But the long waves depend too much on distant couplings for that to be given as a value.", "The remaining notes are on the crystal's structure and ground state.", "The ground state's band edges weren't searched for again with spin–orbit coupling, so its gap with that may be too wide.", "In r²SCAN+rVV10, a gap as narrow as this crystal's is often half the real one, or less."]}, "run_times": {"this_property": ["r²SCAN+rVV10 single point, 10 runs (24 atoms, spin-polarised): from 81 s to 5.2 min (both of those: 18 k-points) on 16 vCPUs, summing to 30 min.", "UppASD, classical Heisenberg Monte Carlo temperature scan with the model's ground state and spin waves (2 spins and 6 couplings per cell, supercells of some thousands of spins): 22 s on 16 vCPUs (AMD EPYC).", "Together these used 8.1 vCPU-hours."]}}